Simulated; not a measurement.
{"formula": "RbAuCl2", "space_group": "P6_3/mmc", "property": "relaxed structure and formation energy", "method": {"name": "r²SCAN+rVV10", "program": "our DFT code"}, "notes": ["A learned potential took the relaxation's first steps, and DFT finished it. No distortion of lower symmetry was looked for, except any that an order of spins or orbitals brings, so the crystal may be unstable against one.", "The values with spin–orbit coupling rest on a further run, with no atom moved. All the others leave it out. In our tests on six compounds, our DFT code and VASP differed by 0.01 eV per atom on average in the coupling's effect on the formation energy.", "The hull is built from a list of measured and predicted phases of these elements, in the same method. Most of those were relaxed by a learned potential and then loosely by DFT, which in a few left the potential's cell as it was.", "In our tests the cohesive energies of 22 transition metals missed by 0.4 eV per atom on average, and a compound carries its elements' errors in proportion.", "The formation energy is relative to bcc Rb, fcc Au and Cl₂ molecules.", "In our tests on compounds of Rh, Ir, Pd, Pt or Au with oxygen or a halogen, the gap in r²SCAN+rVV10 was typically 30 to 50% narrower than HSE06's, which may itself be too wide.", "With spin–orbit coupling a gap in r²SCAN+rVV10 is usually too narrow, so it needn't be nearer the real one than the gap without."], "values": {"formation_energy_eV_per_atom": -1.221, "energy_above_hull_meV_per_atom": 137, "cohesive_energy_eV_per_atom": 3.04, "band_gap_eV": 3.92, "gap_is_direct": true, "least_direct_gap_eV": 3.92, "density_g_per_cm3": 3.56, "volume_Å3_per_atom": 41.16, "magnetic_order": "none", "formation_energy_with_spin_orbit_eV_per_atom": -1.204, "band_gap_with_spin_orbit_eV": 3.64, "least_direct_gap_with_spin_orbit_eV": 3.64, "dimensions_of_bonding": 3, "is_polar": false, "nearest_neighbours_Å": {"Au–Cl": 2.27, "Rb–Cl": 3.25}, "neighbours": {"Rb": "6 Cl at 3.25 Å", "Au": "2 Cl at 2.27 Å (180° apart)", "Cl": "1 Au at 2.27 Å and 3 Rb at 3.25 Å"}, "lowest_mixture_of_other_formulas": [{"formula": "Rb3Au3Cl8", "space_group": "C2/c", "share_of_atoms": 0.7, "formation_energy_eV_per_atom": -1.288, "structure_is_from": "the Materials Project"}, {"formula": "RbCl", "space_group": "Pm-3m", "share_of_atoms": 0.2, "formation_energy_eV_per_atom": -2.282, "structure_is_from": "the Materials Project"}, {"formula": "Au", "share_of_atoms": 0.1}], "energy_above_that_mixture_meV_per_atom": 137}, "structure": {"cell": {"a": 5.132, "c": 14.436}, "sites": [["Rb", "2a", 0, 0, 0], ["Au", "2c", "1/3", "2/3", 0.25], ["Cl", "4f", "1/3", "2/3", 0.0929]], "relaxed_in": "r²SCAN+rVV10", "before_relaxation": {"source": "a calculated one from the Alexandria database", "space_group": "P6_3/mmc", "cell": {"a": 5.329, "c": 14.501}, "sites": [["Rb", "2a", 0, 0, 0], ["Au", "2c", "1/3", "2/3", 0.25], ["Cl", "4f", "1/3", "2/3", 0.092]]}}, "notes_on_the_results": {"notes": ["The RbCl in the mixture lies 5 meV per atom below its usual form, which is in space group Fm-3m (COD 9009736).", "Another structure of this formula, one from Alexandria in space group R-3m, is level with the crystal, and its volume is about 2% larger.", "No moments survive from a start with parallel spins.", "The band gap is direct, at Γ."], "on_the_method": {"known_error": "On compounds with a large volume per atom in our tests, it missed measured formation enthalpies by 0.06 eV per atom and volumes by 1.7% on average. Its competing phases and elements may have used any of our builds. Put on one zero, their energies agreed within 0.13 meV per atom in nine of ten, but about one magnetic run in fifty ended in another state."}}, "run_times": {"relaxation_and_ground_state": ["The learned potential PET-MAD, first guess at the structure, which DFT may not use (8 atoms): 14 s on 4 vCPUs (AMD EPYC).", "Our DFT code, r²SCAN+rVV10 single point, 2 runs (8 atoms): 8 s (32 k-points) and 9 s (50 k-points, spin-polarised) on 4 vCPUs (Intel Xeon).", "Our DFT code, r²SCAN+rVV10 relaxation (8 atoms, 50 k-points, 6 steps): 12 s on 4 vCPUs (Intel Xeon).", "Our DFT code, r²SCAN+rVV10 relaxation (8 atoms, 192 k-points, 2 steps): 6 s on 16 vCPUs (Intel Xeon).", "Our DFT code, r²SCAN+rVV10 single point with band energies, 2 runs (8 atoms, 50 k-points): 8 s (bands at 12 k-points) and 12 s (bands at 38 k-points) on 4 vCPUs (Intel Xeon).", "Our DFT code, r²SCAN+rVV10+SOC single point with band energies, 2 runs (8 atoms, 32 k-points): 7 s (bands at 9 k-points) and 8 s (with a search for the band edges over many further k-points) on 16 vCPUs (Intel Xeon).", "Together these used 9.8 vCPU-minutes."]}}